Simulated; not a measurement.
{"material": "amorphous Fe₈₂B₁₀Co₈", "nominal_atomic_percent": {"B": 10.0, "Co": 8.0, "Fe": 82.0}, "how_its_cells_were_made": "The learned potential PET-OMat-S 1.0 cooled 4 melts of about 100 atoms (starting temperature 2500 to 3000 K) at 69 to 83 K/ps, with its pressure corrected to DFT's, to 45% of their starting temperature, and then to 300 K in a few ps. VASP, in r²SCAN at one k-point, with collinear spin from a ferromagnetic start, then relaxed each glass's atoms and volume at 0 K. So fast a quench leaves more disorder than a real glass has, and the composition may really crystallise or unmix.", "cell": "Number 1 of 3. One cell's values scatter about the glass's.", "atoms_in_the_cell": {"B": 10, "Co": 8, "Fe": 82}, "structure": {"method": "A learned potential's quench, relaxed in r²SCAN by VASP.", "cubic_cell_side_angstrom": 10.42, "positions_angstrom": {"B": [[5.53, 1.36, 5.78], [3.16, 7.63, 8.06], [9.12, 7.77, 8.52], [6.0, 7.12, 5.98], [10.08, 3.55, 7.87], [6.47, 10.01, 9.06], [1.7, 9.88, 5.06], [9.32, 4.17, 0.54], [2.92, 1.56, 3.6], [1.1, 5.68, 2.91]], "Co": [[0.56, 3.69, 3.87], [4.46, 6.49, 4.72], [3.12, 8.14, 1.51], [8.69, 6.12, 9.81], [4.15, 2.19, 0.56], [0.93, 4.76, 6.49], [3.27, 3.36, 2.57], [8.52, 9.93, 4.08]], "Fe": [[9.62, 5.76, 2.03], [5.8, 8.86, 1.4], [0.73, 3.9, 1.61], [7.4, 1.06, 2.66], [4.96, 8.59, 9.2], [1.61, 0.77, 6.84], [1.6, 8.64, 6.62], [3.76, 6.56, 10.17], [0.3, 9.59, 8.51], [6.57, 4.91, 8.46], [5.31, 6.62, 2.06], [0.16, 2.4, 10.18], [3.63, 0.2, 5.16], [0.93, 9.99, 0.76], [7.7, 7.21, 1.56], [2.0, 1.65, 1.58], [2.37, 7.76, 4.23], [2.31, 2.72, 5.33], [9.61, 7.99, 6.43], [3.06, 5.81, 2.15], [0.02, 2.58, 6.06], [0.35, 6.44, 4.81], [9.21, 5.6, 7.42], [5.02, 4.66, 3.48], [2.26, 1.21, 9.39], [2.43, 3.82, 0.02], [6.89, 2.94, 4.54], [8.18, 2.24, 0.66], [7.31, 4.78, 0.87], [6.01, 10.35, 4.4], [4.62, 0.92, 2.58], [8.87, 7.48, 3.69], [7.69, 8.64, 9.97], [0.67, 7.0, 8.31], [3.66, 10.16, 0.55], [7.26, 5.41, 3.3], [10.05, 1.17, 2.18], [0.78, 7.75, 2.23], [6.05, 2.95, 2.07], [4.8, 6.37, 7.62], [4.78, 4.6, 0.71], [8.21, 3.35, 6.74], [6.44, 7.79, 3.88], [5.94, 2.76, 7.22], [4.53, 2.6, 4.56], [9.92, 10.4, 6.04], [4.11, 3.53, 8.79], [8.81, 9.36, 1.85], [6.2, 6.67, 10.12], [6.17, 2.98, 9.93], [7.41, 1.36, 8.69], [1.74, 3.08, 7.93], [4.38, 8.85, 3.44], [0.3, 4.76, 9.36], [8.29, 9.67, 7.85], [7.13, 7.28, 7.82], [3.77, 1.77, 7.05], [4.87, 1.02, 9.04], [7.92, 6.45, 5.6], [10.02, 7.97, 0.08], [9.17, 0.22, 10.17], [6.13, 4.95, 5.85], [2.56, 4.99, 4.35], [8.45, 3.63, 9.13], [1.36, 6.2, 0.49], [7.67, 1.04, 6.13], [2.53, 5.44, 8.48], [4.37, 8.41, 6.26], [9.04, 4.55, 4.78], [8.66, 3.48, 2.57], [9.79, 1.43, 8.06], [6.27, 0.62, 0.55], [5.73, 10.27, 7.13], [2.52, 6.51, 6.35], [2.27, 9.98, 2.89], [0.98, 1.14, 4.22], [0.2, 9.02, 4.1], [2.14, 8.41, 9.71], [3.77, 4.33, 6.43], [7.33, 8.85, 5.81], [9.04, 1.89, 4.32], [3.26, 9.85, 8.0]]}}, "density": {"method": "The volume that VASP's r²SCAN gave after the learned potential's quench.", "known_error": "Against 31 measured amorphous metals it was 3% high on average, and its root-mean-square error in a change was 9%.", "g_per_cm3": 7.57}}